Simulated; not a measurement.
{"formula": "WRh6Zn5", "space_group": "Cmmm", "property": "orbital make-up of the electronic states", "method": {"name": "r²SCAN, with Löwdin's projections of the states", "program": "our DFT code", "known_error": "In our tests on 61 crystals, our DFT code and VASP agreed within 0.05 eV on a centre and 1 point on a share nine times in ten, but another choice of orbitals often changes a share by 10 to 60% of itself, and typically moves a centre by 0.1 eV, or by 0.3 for an early metal's d and 0.7 for a metal's p."}, "notes": ["Our DFT code projects the states on free atoms' orbitals, made orthogonal by Löwdin's method, and our own script averages over energy, so counts and shares are approximate.", "A shell's centre is the mean energy of the middle 80% of its filled states, over all its element's atoms, and its marks are the means around their 10% and 90% points. Its count includes its share of the bonds, so a formally empty shell has one too.", "In our tests against measurement (in arXiv:1505.05245 and arXiv:2007.11150), r²SCAN put the d states of Zn and Cd 1.6 to 3.2 eV too high.", "Energies are from the Fermi level, and states are counted down to −12 eV, or −17 for W 5d and Zn 3d. A shell may have gaps between its marks, so its centre is a mean and needn't be a level. Weight in a distant band can pull a mark far out, and the centre too.", "Densities of states are of both spins, and are converged to about 5%, except beside narrow peaks and in dips. Those at the Fermi level are averaged over about 0.1 eV, so beside a steep edge they take in its tail.", "The rest of the states lies in shells that aren't named, such as most elements' outer s, or in no orbital, as between the atoms. Most metals' empty p shells aren't projected on, so their neighbours' counts and shares take in part of that weight.", "These states are calculated without spin–orbit coupling, which would split W 5d."], "values": {"filled_shells": {"W 5d": {"electrons_per_atom": 4.7, "centre_eV": -3.97, "lower_mark_eV": -6.1, "upper_mark_eV": -1.4}, "Rh 4d": {"electrons_per_atom": 8.6, "centre_eV": -2.59, "lower_mark_eV": -5.3, "upper_mark_eV": -0.9}, "Zn 3d": {"electrons_per_atom": 10.0, "centre_eV": -7.02, "lower_mark_eV": -7.4, "upper_mark_eV": -6.0}}, "states_at_the_fermi_level_per_eV_per_atom": 0.36, "mean_states_per_eV_per_atom_in_ranges_from_the_fermi_level": {"−1.5 to 0 eV": 0.86, "−0.3 to 0 eV": 0.41, "0 to 0.3 eV": 0.22, "0 to 1.5 eV": 0.5}, "shares_at_the_fermi_level_percent": {"Rh 4d": 67, "W 5d": 11, "Zn 3d": 2, "the rest": 21}, "states_at_the_fermi_level_per_eV_per_atom_of_its_element": {"W 5d": 0.48, "Rh 4d": 0.48, "Zn 3d": 0.015}}, "structure": {"cell": {"a": 4.265, "b": 12.739, "c": 6.002}, "sites": [["W", "2a", 0, 0, 0], ["Rh", "4l", 0, 0.5, 0.2483], ["Rh", "8n", 0, 0.1641, 0.2504], ["Zn", "2d", 0, 0, 0.5], ["Zn", "4i", 0, 0.3305, 0], ["Zn", "4j", 0, 0.333, 0.5]], "relaxed_in": "r²SCAN", "starting_structure": "a guess, made by putting other elements into another crystal's structure, and relaxing or resizing it with learned potentials"}, "ground_state": {"method": "r²SCAN", "program": "our DFT code", "energy_above_hull_meV_per_atom": 0, "magnetic_order": "none"}, "notes_on_the_results": {"notes": ["Within 1.5 eV of the Fermi level the density of states, per eV and atom and averaged over about 0.1 eV, is highest (1.44) at −1.05 eV. Within 1.5 eV of the Fermi level it is lowest (0.16) at +0.30 eV."]}, "run_times": {"this_property": ["Our DFT code, r²SCAN single point with density of states (12 atoms, 486 k-points, 2,816-point k-mesh for the density of states): 47 s on 16 vCPUs (AMD EPYC)."]}}